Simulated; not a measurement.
{"material": "ScRh on Si(111)", "family": "metallic compounds on silicon and germanium", "design": {"semiconductor": "Si", "face": "(111)", "contact": "ScRh"}, "name": "ScRh on Si(111)", "semiconductor": "Si", "semiconductor_face": "(111)", "contact": "ScRh", "contact_structure": "relaxed from COD 2310892", "contact_space_group": "Pm-3m", "spin": "none, so any magnetic order is left out", "terminating_element": null, "segregated_element": null, "method": "Periodic cells of alternating semiconductor and contact, each with two interfaces and its own orientation of the contact, which takes the strain. The learned potential PET-MAD chose each cell's endings and arrangement. Our DFT code then relaxed all but the semiconductor's middle in r²SCAN (PAW, 480 eV). A barrier joins r²SCAN's Fermi level to the bulk's HSE06 band edges through the electrostatic potential in that middle, with spin–orbit coupling in the valence edge. It and the interface energy are means of the cell's two interfaces. The interface energy is against the bulk semiconductor and the strained contact, whose strain energy is the learned potential's, at the chemical potentials given, which are in the middle of any range that is left free, and against the pure element for any added atoms. That with no reservoir has each cell at the potentials that favour it least, of those that the two crystals allow. A relaxation has settled once its forces are under 0.12 eV/Å and the next step promises under 0.03 eV, or once they are under 0.35 eV/Å and two steps have gained under 0.03 eV.", "check_against_measurements": {"summary": "This method failed its comparison with measurements on such contacts. Against published barriers of 12 compound contacts on Si and Ge, half of them sputtered nitrides and most with one reading, it was 0.30 eV off (root mean square). The difference between two contacts was 0.36 eV off, which is worse than the 0.26 eV of predicting none, and had the right sign in only 7 of 18 pairs that differ by 0.2 eV or more. Three of the nitrides, including the worst miss, had an amorphous layer at the interface, which the calculation lacks, but it fails without them too. SiGe and interface energies are unchecked. So these values are this method's, and aren't known to be a real contact's.", "properties": {}}, "notes": ["every interface is clean and at 0 K; the search lets the outer 3 to 4 Å of each crystal mix, which for a reactive metal can take up most or all of the contact, as that may be only 11 Å thick", "the search is short and can miss the lowest arrangement, and the barriers have no image lowering or band bending", "the k-mesh is shifted to leave out the zone's centre, so states at a band's very edge aren't sampled; a negative barrier means that the Fermi level lies in the band, and its size is rough", "VASP supplied the band edges' small steps from the k-mesh to the true extrema, and the spin–orbit shift"], "caution": "Some of these results are doubtful; see the notes after them.", "electron_barrier_eV": 0.4, "hole_barrier_eV": 0.72, "hse06_band_gap_eV": 1.12, "interface_energy_J_per_m2": 0.24, "interface_energy_with_no_reservoir_J_per_m2": 0.6, "values_are": "means over the cells", "cells_without_a_result": 0, "barrier_standard_error_eV": 0.09, "barrier_standard_error_is": "from the difference between a cell's two interfaces", "chemical_potentials_against_the_elements_eV": {"Si": 0.0, "Sc": -1.09, "Rh": -1.09}, "cells": [{"contact_face": "(100)", "contact_strains_percent": [3.8, -0.1], "area_angstrom2": 64.1, "formula": "Rh30Sc27Si80", "electron_barrier_eV": 0.21, "hole_barrier_eV": 0.91, "interface_energy_J_per_m2": 0.2, "rough_electron_barriers_at_the_semiconductors_upper_and_lower_faces_from_the_field_in_its_middle_eV": [0.41, 0.02], "depth_of_the_deepest_atom_whose_bonding_differs_from_the_bulks_angstrom": 3.9, "k_mesh": [4, 4, 1], "largest_force_eV_per_angstrom": 0.105, "relaxation_settled": true, "thickest_mixed_layer_angstrom": 0.6, "contact_atoms": 57, "contact_atoms_over_3.6_angstrom_from_the_semiconductors": 31, "structure_from_the_learned_potential": {"lattice_angstrom": [[0.0, 6.662, 0.0], [-9.616, -3.331, 0.0], [-0.713, 0.764, 39.554]], "species": ["Rh", "Rh", "Rh", "Rh", "Rh", "Rh", "Sc", "Sc", "Sc", "Sc", "Sc", "Sc", "Rh", "Rh", "Rh", "Rh", "Rh", "Rh", "Si", "Si", "Si", "Si", "Si", "Sc", "Sc", "Si", "Si", "Si", "Si", "Si", "Si", "Si", "Si", "Si", "Si", "Si", "Si", "Si", "Si", "Si", "Si", "Si", "Si", "Si", "Si", "Si", "Si", "Si", "Si", "Si", "Si", "Si", "Si", "Si", "Si", "Si", "Si", "Si", "Si", "Si", "Si", "Si", "Si", "Si", "Si", "Si", "Si", "Si", "Si", "Si", "Si", "Si", "Si", "Si", "Si", "Si", "Si", "Si", "Si", "Si", "Si", "Si", "Si", "Si", "Si", "Si", "Si", "Si", "Si", "Si", "Si", "Si", "Si", "Si", "Si", "Sc", "Si", "Si", "Si", "Si", "Si", "Rh", "Rh", "Rh", "Rh", "Rh", "Rh", "Sc", "Sc", "Sc", "Sc", "Sc", "Sc", "Rh", "Rh", "Rh", "Rh", "Rh", "Rh", "Sc", "Sc", "Sc", "Sc", "Sc", "Sc", "Rh", "Rh", "Rh", "Rh", "Rh", "Rh", "Sc", "Sc", "Sc", "Sc", "Sc", "Sc"], "cartesian_positions_angstrom": [[-0.957, 5.225, -15.118], [-0.942, 1.894, -15.118], [-4.175, -1.43, -15.077], [-7.34, -1.43, -15.077], [-4.16, 1.837, -15.068], [-7.356, 1.836, -15.064], [-8.981, -3.098, -13.637], [-2.534, 3.567, -13.637], [-5.757, 3.49, -13.575], [-2.611, 0.238, -13.466], [-8.9, 0.234, -13.462], [-5.756, 0.177, -13.339], [-1.079, 5.311, -11.975], [-0.828, 1.979, -11.973], [-7.349, -1.746, -11.871], [-4.171, 4.914, -11.863], [-3.974, 2.078, -11.803], [-7.545, 2.08, -11.798], [-2.448, 3.591, -10.793], [-9.069, -3.067, -10.794], [-5.758, 3.379, -10.741], [-6.907, 0.146, -10.55], [-4.619, 0.154, -10.548], [-2.074, 0.586, -10.198], [-9.449, 0.596, -10.197], [-5.762, 3.346, -8.348], [-1.989, 3.355, -8.352], [-9.536, 3.353, -8.353], [-3.92, -0.008, -8.214], [-7.604, -0.009, -8.214], [-1.912, 1.121, -7.481], [0.002, 4.451, -7.48], [-3.878, 4.438, -7.456], [-7.647, -2.225, -7.456], [-5.763, 1.188, -7.417], [-7.693, -2.221, -5.104], [-3.846, 4.442, -5.104], [-5.77, 1.11, -5.104], [0.0, 4.442, -5.104], [-1.923, 1.11, -5.104], [-5.77, -1.11, -4.318], [-1.923, 5.552, -4.318], [-3.846, 2.221, -4.318], [-7.693, 2.221, -4.318], [0.0, 2.221, -4.318], [-5.77, -1.11, -1.963], [-1.923, 5.552, -1.963], [-3.846, 2.221, -1.963], [-7.693, 2.221, -1.963], [0.0, 2.221, -1.963], [-3.846, 0.0, -1.178], [0.0, 6.662, -1.178], [-1.923, 3.331, -1.178], [-5.77, 3.331, -1.178], [-7.693, 0.0, -1.178], [-3.846, 0.0, 1.178], [0.0, 6.662, 1.178], [-1.923, 3.331, 1.178], [-5.77, 3.331, 1.178], [-7.693, 0.0, 1.178], [-1.923, 1.11, 1.963], [-7.693, -2.221, 1.963], [0.0, 4.442, 1.963], [-3.846, 4.442, 1.963], [-5.77, 1.11, 1.963], [-1.923, 1.11, 4.318], [-7.693, -2.221, 4.318], [0.0, 4.442, 4.318], [-3.846, 4.442, 4.318], [-5.77, 1.11, 4.318], [0.0, 2.221, 5.104], [-5.77, -1.11, 5.104], [-7.693, 2.221, 5.104], [-1.923, 5.552, 5.104], [-3.846, 2.221, 5.104], [-9.621, -1.105, 7.45], [-3.851, 2.216, 7.456], [-5.782, -1.118, 7.458], [-1.93, 5.556, 7.468], [-7.701, 2.223, 7.474], [-1.922, 3.329, 8.226], [-3.863, -0.007, 8.239], [-7.707, -0.003, 8.24], [-5.769, 3.322, 8.254], [-9.626, -3.311, 8.275], [-1.915, 3.337, 10.564], [-3.888, -0.051, 10.588], [-7.725, 0.001, 10.584], [-5.751, 3.271, 10.609], [-0.022, 0.013, 10.661], [-3.819, 4.395, 11.376], [-5.812, 1.048, 11.397], [-7.609, -2.198, 11.425], [-2.054, 1.151, 11.424], [-0.017, 4.435, 11.444], [-0.039, 0.61, 13.424], [-3.408, 4.283, 13.688], [-6.14, 0.882, 13.727], [-6.926, -2.28, 13.785], [-2.758, 1.141, 13.787], [-0.026, 4.43, 13.832], [-7.672, 2.347, 14.715], [-4.566, 2.484, 14.755], [-5.155, -1.028, 14.764], [-1.964, 5.788, 14.769], [-1.602, 2.908, 14.884], [-8.123, -0.516, 14.888], [-3.25, 0.944, 16.519], [-6.492, 4.206, 16.532], [-0.056, 1.118, 16.518], [-6.432, 0.888, 16.589], [-0.035, 4.463, 16.582], [-3.284, 4.27, 16.587], [-1.644, 2.64, 18.117], [-1.663, 6.008, 18.107], [-8.082, -0.696, 18.13], [-4.868, -0.719, 18.138], [-4.863, 2.605, 18.144], [-8.07, 2.659, 18.135], [-3.259, 0.97, 19.711], [-6.467, 0.964, 19.741], [-0.056, 4.316, 19.723], [-3.258, 4.302, 19.713], [-6.467, 4.296, 19.716], [-0.054, 0.983, 19.7], [-1.661, 5.975, 21.285], [-4.868, -0.696, 21.302], [-8.069, -0.69, 21.302], [-1.661, 2.644, 21.287], [-4.868, 2.632, 21.305], [-8.069, 2.637, 21.308], [-3.262, 0.978, 22.888], [-6.468, 0.969, 22.927], [-0.057, 4.312, 22.892], [-3.264, 4.309, 22.844], [-6.467, 4.301, 22.871], [-0.054, 0.981, 22.841]]}, "structure_relaxed_in_r2scan": {"lattice_angstrom": [[0.0, 6.662, 0.0], [-9.616, -3.331, 0.0], [-0.71, 0.759, 39.614]], "species": ["Rh", "Rh", "Rh", "Rh", "Rh", "Rh", "Sc", "Sc", "Sc", "Sc", "Sc", "Sc", "Rh", "Rh", "Rh", "Rh", "Rh", "Rh", "Si", "Si", "Si", "Si", "Si", "Sc", "Sc", "Si", "Si", "Si", "Si", "Si", "Si", "Si", "Si", "Si", "Si", "Si", "Si", "Si", "Si", "Si", "Si", "Si", "Si", "Si", "Si", "Si", "Si", "Si", "Si", "Si", "Si", "Si", "Si", "Si", "Si", "Si", "Si", "Si", "Si", "Si", "Si", "Si", "Si", "Si", "Si", "Si", "Si", "Si", "Si", "Si", "Si", "Si", "Si", "Si", "Si", "Si", "Si", "Si", "Si", "Si", "Si", "Si", "Si", "Si", "Si", "Si", "Si", "Si", "Si", "Si", "Si", "Si", "Si", "Si", "Si", "Sc", "Si", "Si", "Si", "Si", "Si", "Rh", "Rh", "Rh", "Rh", "Rh", "Rh", "Sc", "Sc", "Sc", "Sc", "Sc", "Sc", "Rh", "Rh", "Rh", "Rh", "Rh", "Rh", "Sc", "Sc", "Sc", "Sc", "Sc", "Sc", "Rh", "Rh", "Rh", "Rh", "Rh", "Rh", "Sc", "Sc", "Sc", "Sc", "Sc", "Sc"], "cartesian_positions_angstrom": [[-0.957, 5.232, -15.142], [-0.948, 1.902, -15.139], [-4.177, -1.421, -15.092], [-7.346, -1.421, -15.095], [-4.169, 1.857, -15.099], [-7.354, 1.856, -15.096], [-8.985, -3.086, -13.624], [-2.543, 3.574, -13.624], [-5.762, 3.482, -13.553], [-2.63, 0.25, -13.44], [-8.897, 0.247, -13.447], [-5.763, 0.179, -13.343], [-1.062, 5.299, -12.003], [-0.845, 1.983, -11.981], [-7.343, -1.783, -11.834], [-4.17, 4.887, -11.844], [-3.936, 2.1, -11.795], [-7.592, 2.09, -11.804], [-2.468, 3.614, -10.75], [-9.062, -3.054, -10.76], [-5.762, 3.336, -10.759], [-6.908, 0.162, -10.583], [-4.615, 0.16, -10.581], [-2.067, 0.557, -10.203], [-9.458, 0.571, -10.201], [-5.765, 3.347, -8.371], [-1.996, 3.367, -8.353], [-9.534, 3.367, -8.356], [-3.935, 0.0, -8.234], [-7.594, 0.0, -8.234], [-1.917, 1.121, -7.471], [0.005, 4.453, -7.47], [-3.882, 4.441, -7.458], [-7.647, -2.222, -7.459], [-5.764, 1.189, -7.42], [-7.693, -2.221, -5.104], [-3.846, 4.442, -5.104], [-5.77, 1.11, -5.104], [0.0, 4.442, -5.104], [-1.923, 1.11, -5.104], [-5.77, -1.11, -4.318], [-1.923, 5.552, -4.318], [-3.846, 2.221, -4.318], [-7.693, 2.221, -4.318], [0.0, 2.221, -4.318], [-5.77, -1.11, -1.963], [-1.923, 5.552, -1.963], [-3.846, 2.221, -1.963], [-7.693, 2.221, -1.963], [0.0, 2.221, -1.963], [-3.846, 0.0, -1.178], [0.0, 6.662, -1.178], [-1.923, 3.331, -1.178], [-5.77, 3.331, -1.178], [-7.693, 0.0, -1.178], [-3.846, 0.0, 1.178], [0.0, 6.662, 1.178], [-1.923, 3.331, 1.178], [-5.77, 3.331, 1.178], [-7.693, 0.0, 1.178], [-1.923, 1.11, 1.963], [-7.693, -2.221, 1.963], [0.0, 4.442, 1.963], [-3.846, 4.442, 1.963], [-5.77, 1.11, 1.963], [-1.923, 1.11, 4.318], [-7.693, -2.221, 4.318], [0.0, 4.442, 4.318], [-3.846, 4.442, 4.318], [-5.77, 1.11, 4.318], [0.0, 2.221, 5.104], [-5.77, -1.11, 5.104], [-7.693, 2.221, 5.104], [-1.923, 5.552, 5.104], [-3.846, 2.221, 5.104], [-9.617, -1.105, 7.444], [-3.847, 2.214, 7.456], [-5.779, -1.121, 7.462], [-1.929, 5.557, 7.467], [-7.696, 2.225, 7.475], [-1.915, 3.324, 8.214], [-3.861, -0.01, 8.244], [-7.706, -0.007, 8.233], [-5.761, 3.316, 8.261], [-9.623, -3.31, 8.264], [-1.906, 3.319, 10.551], [-3.886, -0.063, 10.599], [-7.722, -0.015, 10.579], [-5.742, 3.258, 10.625], [-0.021, -0.007, 10.64], [-3.798, 4.378, 11.381], [-5.813, 1.026, 11.412], [-7.61, -2.224, 11.424], [-2.048, 1.132, 11.432], [-0.013, 4.427, 11.424], [-0.05, 0.647, 13.411], [-3.382, 4.277, 13.681], [-6.111, 0.842, 13.737], [-6.956, -2.286, 13.76], [-2.744, 1.154, 13.791], [-0.006, 4.403, 13.778], [-7.653, 2.306, 14.668], [-4.564, 2.475, 14.748], [-5.168, -1.104, 14.748], [-1.952, 5.784, 14.775], [-1.598, 2.961, 14.864], [-8.131, -0.51, 14.889], [-3.248, 0.956, 16.486], [-6.516, 4.201, 16.498], [-0.069, 1.16, 16.48], [-6.432, 0.89, 16.561], [-0.03, 4.518, 16.518], [-3.284, 4.281, 16.562], [-1.654, 2.662, 18.12], [-1.666, 6.014, 18.135], [-8.072, -0.675, 18.131], [-4.853, -0.702, 18.144], [-4.879, 2.625, 18.148], [-8.073, 2.669, 18.166], [-3.259, 0.982, 19.714], [-6.464, 0.971, 19.747], [-0.06, 4.325, 19.714], [-3.264, 4.311, 19.716], [-6.472, 4.309, 19.713], [-0.06, 0.994, 19.693], [-1.662, 5.984, 21.312], [-4.87, -0.688, 21.329], [-8.07, -0.681, 21.322], [-1.66, 2.656, 21.313], [-4.869, 2.642, 21.328], [-8.071, 2.645, 21.332], [-3.266, 0.983, 22.93], [-6.47, 0.976, 22.964], [-0.059, 4.318, 22.925], [-3.264, 4.316, 22.877], [-6.47, 4.308, 22.903], [-0.061, 0.987, 22.873]]}}, {"contact_face": "(111)", "contact_strains_percent": [-2.2, -2.2], "area_angstrom2": 51.3, "formula": "Rh21Sc19Si57", "electron_barrier_eV": 0.5, "hole_barrier_eV": 0.61, "interface_energy_J_per_m2": 0.28, "rough_electron_barriers_at_the_semiconductors_upper_and_lower_faces_from_the_field_in_its_middle_eV": [0.25, 0.76], "depth_of_the_deepest_atom_whose_bonding_differs_from_the_bulks_angstrom": 3.9, "k_mesh": [4, 4, 1], "largest_force_eV_per_angstrom": 0.118, "relaxation_settled": true, "thickest_mixed_layer_angstrom": 1.8, "contact_atoms": 40, "contact_atoms_over_3.6_angstrom_from_the_semiconductors": 21, "structure_from_the_learned_potential": {"lattice_angstrom": [[7.693, 0.0, 0.0], [-3.846, 6.662, 0.0], [0.054, 2.733, 34.278]], "species": ["Sc", "Sc", "Sc", "Rh", "Rh", "Rh", "Sc", "Sc", "Sc", "Rh", "Rh", "Si", "Si", "Si", "Rh", "Si", "Si", "Si", "Si", "Si", "Si", "Si", "Si", "Si", "Si", "Si", "Si", "Si", "Si", "Si", "Si", "Si", "Si", "Si", "Si", "Si", "Si", "Si", "Si", "Si", "Si", "Si", "Si", "Si", "Si", "Si", "Si", "Si", "Si", "Si", "Si", "Si", "Si", "Si", "Si", "Si", "Si", "Si", "Si", "Si", "Si", "Si", "Si", "Sc", "Si", "Si", "Si", "Rh", "Si", "Si", "Si", "Rh", "Rh", "Sc", "Sc", "Sc", "Rh", "Rh", "Rh", "Sc", "Sc", "Sc", "Rh", "Rh", "Rh", "Sc", "Sc", "Sc", "Rh", "Rh", "Rh", "Sc", "Sc", "Sc", "Rh", "Rh", "Rh"], "cartesian_positions_angstrom": [[3.089, 0.311, -13.571], [-0.777, 2.542, -13.549], [3.077, 4.763, -13.532], [1.753, 2.465, -12.629], [-1.969, 4.769, -12.656], [5.592, 0.382, -12.62], [4.267, 2.645, -11.492], [0.673, 4.738, -11.437], [0.427, 0.205, -11.494], [-0.875, 2.553, -10.706], [3.111, 0.258, -10.727], [1.699, 2.362, -10.26], [-2.045, 4.798, -10.301], [5.658, 0.351, -10.217], [3.17, 4.912, -9.9], [1.917, 1.127, -7.491], [-1.615, 3.246, -8.37], [-0.041, 6.684, -8.398], [3.822, 6.606, -8.284], [2.02, 3.414, -8.18], [4.082, 4.363, -7.516], [5.772, 1.081, -7.457], [0.105, 4.511, -7.428], [1.923, 1.11, -5.104], [0.0, 4.442, -5.104], [5.77, 1.11, -5.104], [3.846, 4.442, -5.104], [3.846, 2.221, -4.318], [1.923, 5.552, -4.318], [0.0, 2.221, -4.318], [-1.923, 5.552, -4.318], [3.846, 2.221, -1.963], [1.923, 5.552, -1.963], [0.0, 2.221, -1.963], [-1.923, 5.552, -1.963], [-1.923, 3.331, -1.178], [-3.846, 6.662, -1.178], [1.923, 3.331, -1.178], [0.0, 6.662, -1.178], [-1.923, 3.331, 1.178], [-3.846, 6.662, 1.178], [1.923, 3.331, 1.178], [0.0, 6.662, 1.178], [0.0, 4.442, 1.963], [1.923, 1.11, 1.963], [3.846, 4.442, 1.963], [5.77, 1.11, 1.963], [0.0, 4.442, 4.318], [1.923, 1.11, 4.318], [3.846, 4.442, 4.318], [5.77, 1.11, 4.318], [1.923, 5.552, 5.104], [3.846, 2.221, 5.104], [-1.923, 5.552, 5.104], [0.0, 2.221, 5.104], [2.011, 5.494, 7.391], [3.899, 2.171, 7.478], [-0.065, 2.195, 7.472], [-2.043, 5.594, 7.522], [0.054, 6.541, 8.116], [1.925, 3.27, 8.137], [-1.941, 3.374, 8.311], [7.527, 0.067, 8.532], [2.087, 0.915, 10.037], [0.862, 5.952, 10.274], [1.841, 3.764, 10.423], [5.648, 3.46, 10.665], [6.859, 0.553, 10.848], [0.174, 2.633, 11.618], [4.343, 5.486, 11.714], [4.499, 0.997, 11.858], [-0.92, 5.452, 11.944], [3.491, 3.163, 11.97], [1.838, 5.308, 12.943], [1.801, 0.886, 13.132], [5.807, 3.042, 13.305], [0.622, 3.116, 14.08], [4.438, 5.238, 14.119], [4.374, 0.851, 14.21], [6.983, 0.793, 15.071], [-0.686, 5.294, 15.079], [3.122, 3.084, 15.079], [1.864, 5.292, 15.964], [1.836, 0.828, 15.98], [5.703, 3.043, 16.037], [0.572, 3.052, 16.957], [4.42, 5.271, 16.978], [4.415, 0.832, 17.0], [6.981, 0.832, 17.885], [3.128, 3.054, 17.896], [-0.711, 5.27, 17.901], [1.848, 5.266, 18.832], [1.852, 0.831, 18.829], [5.701, 3.056, 18.845], [0.55, 3.026, 19.817], [4.394, 5.306, 19.823], [4.45, 0.824, 19.831]]}, "structure_relaxed_in_r2scan": {"lattice_angstrom": [[7.693, 0.0, 0.0], [-3.846, 6.662, 0.0], [-0.012, 2.719, 34.367]], "species": ["Sc", "Sc", "Sc", "Rh", "Rh", "Rh", "Sc", "Sc", "Sc", "Rh", "Rh", "Si", "Si", "Si", "Rh", "Si", "Si", "Si", "Si", "Si", "Si", "Si", "Si", "Si", "Si", "Si", "Si", "Si", "Si", "Si", "Si", "Si", "Si", "Si", "Si", "Si", "Si", "Si", "Si", "Si", "Si", "Si", "Si", "Si", "Si", "Si", "Si", "Si", "Si", "Si", "Si", "Si", "Si", "Si", "Si", "Si", "Si", "Si", "Si", "Si", "Si", "Si", "Si", "Sc", "Si", "Si", "Si", "Rh", "Si", "Si", "Si", "Rh", "Rh", "Sc", "Sc", "Sc", "Rh", "Rh", "Rh", "Sc", "Sc", "Sc", "Rh", "Rh", "Rh", "Sc", "Sc", "Sc", "Rh", "Rh", "Rh", "Sc", "Sc", "Sc", "Rh", "Rh", "Rh"], "cartesian_positions_angstrom": [[3.132, 0.301, -13.585], [-0.725, 2.533, -13.558], [3.12, 4.76, -13.551], [1.808, 2.471, -12.678], [-1.947, 4.762, -12.702], [5.651, 0.366, -12.652], [4.32, 2.633, -11.52], [0.723, 4.73, -11.476], [0.488, 0.199, -11.515], [-0.824, 2.541, -10.717], [3.147, 0.236, -10.724], [1.767, 2.38, -10.307], [-1.985, 4.771, -10.346], [5.717, 0.319, -10.254], [3.192, 4.864, -9.892], [1.897, 1.117, -7.504], [-1.654, 3.24, -8.376], [-0.04, 6.696, -8.395], [3.794, 6.568, -8.251], [2.006, 3.415, -8.194], [4.068, 4.353, -7.482], [5.771, 1.074, -7.444], [0.083, 4.511, -7.436], [1.923, 1.11, -5.104], [0.0, 4.442, -5.104], [5.77, 1.11, -5.104], [3.846, 4.442, -5.104], [3.846, 2.221, -4.318], [1.923, 5.552, -4.318], [0.0, 2.221, -4.318], [-1.923, 5.552, -4.318], [3.846, 2.221, -1.963], [1.923, 5.552, -1.963], [0.0, 2.221, -1.963], [-1.923, 5.552, -1.963], [-1.923, 3.331, -1.178], [-3.846, 6.662, -1.178], [1.923, 3.331, -1.178], [0.0, 6.662, -1.178], [-1.923, 3.331, 1.178], [-3.846, 6.662, 1.178], [1.923, 3.331, 1.178], [0.0, 6.662, 1.178], [0.0, 4.442, 1.963], [1.923, 1.11, 1.963], [3.846, 4.442, 1.963], [5.77, 1.11, 1.963], [0.0, 4.442, 4.318], [1.923, 1.11, 4.318], [3.846, 4.442, 4.318], [5.77, 1.11, 4.318], [1.923, 5.552, 5.104], [3.846, 2.221, 5.104], [-1.923, 5.552, 5.104], [0.0, 2.221, 5.104], [2.018, 5.513, 7.384], [3.897, 2.19, 7.477], [-0.066, 2.205, 7.46], [-2.047, 5.601, 7.521], [0.056, 6.56, 8.108], [1.907, 3.297, 8.15], [-1.935, 3.379, 8.32], [7.528, 0.08, 8.535], [2.083, 0.883, 10.104], [0.936, 6.052, 10.258], [1.817, 3.824, 10.446], [5.657, 3.481, 10.67], [6.936, 0.547, 10.822], [0.168, 2.698, 11.639], [4.403, 5.458, 11.727], [4.463, 0.974, 11.91], [-0.852, 5.399, 11.87], [3.53, 3.16, 11.886], [1.846, 5.275, 12.958], [1.796, 0.883, 13.158], [5.768, 3.031, 13.325], [0.583, 3.088, 14.132], [4.429, 5.243, 14.153], [4.379, 0.825, 14.268], [6.963, 0.787, 15.089], [-0.688, 5.284, 15.094], [3.108, 3.074, 15.086], [1.846, 5.262, 16.022], [1.84, 0.828, 16.027], [5.676, 3.042, 16.088], [0.548, 3.033, 16.992], [4.407, 5.27, 16.997], [4.409, 0.826, 17.042], [6.966, 0.82, 17.942], [3.113, 3.046, 17.945], [-0.723, 5.262, 17.95], [1.838, 5.257, 18.875], [1.825, 0.818, 18.879], [5.688, 3.046, 18.897], [0.542, 3.024, 19.852], [4.386, 5.271, 19.854], [4.414, 0.811, 19.87]]}}, {"contact_face": "(110)", "contact_strains_percent": [3.8, -1.1], "area_angstrom2": 89.7, "formula": "Rh34Sc36Si114", "electron_barrier_eV": 0.52, "hole_barrier_eV": 0.6, "interface_energy_J_per_m2": 0.36, "k_mesh": [4, 2, 1], "largest_force_eV_per_angstrom": 0.053, "relaxation_settled": true, "thickest_mixed_layer_angstrom": 0.2, "contact_atoms": 70, "contact_atoms_over_3.6_angstrom_from_the_semiconductors": 40, "structure_from_the_learned_potential": {"lattice_angstrom": [[0.0, 6.662, 0.0], [-13.463, -3.331, 0.0], [-2.909, 2.397, 38.481]], "species": ["Sc", "Sc", "Sc", "Rh", "Sc", "Rh", "Sc", "Rh", "Sc", "Rh", "Rh", "Rh", "Rh", "Rh", "Rh", "Si", "Rh", "Rh", "Sc", "Sc", "Sc", "Sc", "Sc", "Sc", "Si", "Si", "Si", "Si", "Si", "Si", "Si", "Si", "Si", "Si", "Si", "Si", "Si", "Si", "Si", "Si", "Si", "Si", "Si", "Si", "Si", "Si", "Si", "Si", "Si", "Si", "Si", "Si", "Si", "Si", "Si", "Si", "Si", "Si", "Si", "Si", "Si", "Si", "Si", "Si", "Si", "Si", "Si", "Si", "Si", "Si", "Si", "Si", "Si", "Si", "Si", "Si", "Si", "Si", "Si", "Si", "Si", "Si", "Si", "Si", "Si", "Si", "Si", "Si", "Si", "Si", "Si", "Si", "Si", "Si", "Si", "Si", "Si", "Si", "Si", "Si", "Si", "Si", "Si", "Si", "Si", "Si", "Si", "Si", "Si", "Si", "Si", "Si", "Si", "Si", "Si", "Si", "Si", "Si", "Si", "Si", "Si", "Si", "Si", "Si", "Si", "Si", "Si", "Si", "Si", "Si", "Si", "Si", "Si", "Si", "Si", "Si", "Sc", "Sc", "Sc", "Sc", "Sc", "Sc", "Rh", "Rh", "Si", "Rh", "Rh", "Rh", "Rh", "Rh", "Rh", "Sc", "Rh", "Sc", "Rh", "Rh", "Sc", "Sc", "Sc", "Sc", "Sc", "Sc", "Sc", "Sc", "Sc", "Sc", "Rh", "Rh", "Rh", "Rh", "Rh", "Rh", "Sc", "Sc", "Sc", "Sc", "Sc", "Sc", "Rh", "Rh", "Rh", "Rh", "Rh", "Rh"], "cartesian_positions_angstrom": [[-12.085, 0.508, -15.95], [-12.077, -2.907, -15.946], [-3.106, 0.466, -15.889], [-5.384, 2.138, -15.883], [-3.122, 3.818, -15.884], [-9.84, 2.134, -15.894], [-7.616, 0.426, -15.873], [-0.861, 5.464, -15.873], [-7.618, 3.851, -15.86], [-5.358, -1.189, -15.802], [-9.889, -1.196, -15.806], [-0.803, 2.13, -15.779], [-7.622, 2.12, -13.847], [-12.114, 2.123, -13.832], [-3.127, 2.14, -13.81], [-12.184, -1.188, -13.788], [-3.111, 5.49, -13.717], [-7.629, -1.167, -13.594], [-5.351, 0.504, -13.553], [-5.4, 3.753, -13.539], [-9.877, 0.515, -13.537], [-0.96, 3.816, -13.534], [-0.878, 0.413, -13.526], [-9.843, 3.749, -13.522], [-11.579, 2.174, -11.524], [-7.676, 2.192, -11.518], [-3.769, 2.178, -11.519], [-2.063, 5.486, -11.468], [-13.313, -1.162, -11.426], [-5.925, -1.187, -11.405], [-9.449, -1.182, -11.379], [-3.944, -0.037, -10.649], [-0.041, 6.587, -10.644], [-1.864, 3.27, -10.621], [-11.414, -0.026, -10.612], [-9.616, 3.256, -10.596], [-5.741, 3.259, -10.598], [-7.681, 0.043, -10.513], [-0.019, 6.669, -8.273], [-3.871, 0.007, -8.272], [-1.891, 3.33, -8.256], [-11.507, 0.009, -8.253], [-9.622, 3.334, -8.244], [-5.748, 3.337, -8.245], [-7.684, 0.022, -8.182], [-1.938, 1.107, -7.474], [-11.549, -2.213, -7.475], [-3.823, 4.452, -7.475], [-13.441, 1.116, -7.473], [-7.686, 4.446, -7.467], [-5.759, 1.123, -7.443], [-9.61, 1.122, -7.441], [-7.693, 4.442, -5.104], [-3.846, 4.442, -5.104], [-5.77, 1.11, -5.104], [0.0, 4.442, -5.104], [-1.923, 1.11, -5.104], [-9.616, 1.11, -5.104], [-11.539, -2.221, -5.104], [-5.77, -1.11, -4.318], [-1.923, 5.552, -4.318], [-3.846, 2.221, -4.318], [-11.539, 2.221, -4.318], [0.0, 2.221, -4.318], [-7.693, 2.221, -4.318], [-9.616, -1.11, -4.318], [-5.77, -1.11, -1.963], [-1.923, 5.552, -1.963], [-3.846, 2.221, -1.963], [-11.539, 2.221, -1.963], [0.0, 2.221, -1.963], [-7.693, 2.221, -1.963], [-9.616, -1.11, -1.963], [-3.846, 0.0, -1.178], [0.0, 6.662, -1.178], [-1.923, 3.331, -1.178], [-9.616, 3.331, -1.178], [-11.539, 0.0, -1.178], [-5.77, 3.331, -1.178], [-7.693, 0.0, -1.178], [-3.846, 0.0, 1.178], [0.0, 6.662, 1.178], [-1.923, 3.331, 1.178], [-9.616, 3.331, 1.178], [-11.539, 0.0, 1.178], [-5.77, 3.331, 1.178], [-7.693, 0.0, 1.178], [-1.923, 1.11, 1.963], [-11.539, -2.221, 1.963], [0.0, 4.442, 1.963], [-7.693, 4.442, 1.963], [-9.616, 1.11, 1.963], [-3.846, 4.442, 1.963], [-5.77, 1.11, 1.963], [-1.923, 1.11, 4.318], [-11.539, -2.221, 4.318], [0.0, 4.442, 4.318], [-7.693, 4.442, 4.318], [-9.616, 1.11, 4.318], [-3.846, 4.442, 4.318], [-5.77, 1.11, 4.318], [0.0, 2.221, 5.104], [-9.616, -1.11, 5.104], [-11.539, 2.221, 5.104], [-5.77, -1.11, 5.104], [-7.693, 2.221, 5.104], [-1.923, 5.552, 5.104], [-3.846, 2.221, 5.104], [-5.777, -1.126, 7.439], [-1.924, 5.537, 7.441], [-3.851, 2.213, 7.466], [-7.714, 2.211, 7.474], [-9.604, -1.121, 7.471], [-13.454, -1.122, 7.473], [-11.567, 2.216, 7.473], [-3.851, -0.026, 8.178], [-5.787, 3.326, 8.244], [-1.916, 3.325, 8.244], [-7.672, -0.01, 8.251], [-11.518, -0.006, 8.255], [-9.65, 3.32, 8.271], [-0.037, 6.655, 8.267], [-3.859, -0.04, 10.507], [-5.795, 3.408, 10.595], [-1.918, 3.401, 10.596], [-7.59, 0.028, 10.608], [-11.502, 0.06, 10.619], [-9.684, 3.405, 10.642], [-0.125, 0.038, 10.642], [-5.628, 1.184, 11.376], [-2.104, 1.185, 11.404], [-9.491, 1.16, 11.423], [-11.707, -2.158, 11.463], [-13.408, 1.153, 11.51], [-3.852, 4.474, 11.51], [-7.761, 4.491, 11.521], [-6.022, 2.92, 13.517], [-10.501, 2.929, 13.524], [-10.61, -0.477, 13.53], [-6.046, -0.51, 13.536], [-1.574, 2.912, 13.536], [-1.528, 6.161, 13.553], [-3.804, 1.172, 13.592], [-12.75, -2.159, 13.713], [-8.362, 1.173, 13.784], [-12.765, 1.197, 13.799], [-8.29, 4.56, 13.827], [-3.797, 4.543, 13.839], [-10.442, 1.202, 15.777], [-6.07, 1.196, 15.8], [-1.535, 1.191, 15.801], [-3.794, 2.81, 15.855], [-10.501, -2.13, 15.871], [-3.792, -0.425, 15.872], [-6.013, 4.532, 15.893], [-1.559, 4.526, 15.879], [-12.762, -0.485, 15.88], [-12.743, 2.866, 15.885], [-8.252, 2.908, 15.938], [-8.263, -0.506, 15.955], [-6.01, -0.466, 18.128], [-10.514, -0.465, 18.114], [-1.541, 2.87, 18.095], [-6.008, 2.864, 18.125], [-10.508, 2.865, 18.114], [-1.539, 6.187, 18.096], [-3.78, 4.527, 18.136], [-8.261, 4.529, 18.173], [-12.761, -2.133, 18.116], [-3.777, 1.199, 18.131], [-8.261, 1.203, 18.135], [-12.74, 1.197, 18.125], [-8.274, -0.464, 20.383], [-12.74, -0.467, 20.353], [-3.778, 2.872, 20.364], [-8.269, 2.868, 20.383], [-12.741, 2.868, 20.351], [-3.782, -0.473, 20.365], [-6.013, 4.533, 20.36], [-10.518, -2.128, 20.345], [-1.538, 1.2, 20.308], [-6.026, 1.201, 20.354], [-10.502, 1.2, 20.344], [-1.523, 4.529, 20.342]]}, "structure_relaxed_in_r2scan": {"lattice_angstrom": [[0.0, 6.662, 0.0], [-13.463, -3.331, 0.0], [-2.958, 2.44, 38.537]], "species": ["Sc", "Sc", "Sc", "Rh", "Sc", "Rh", "Sc", "Rh", "Sc", "Rh", "Rh", "Rh", "Rh", "Rh", "Rh", "Si", "Rh", "Rh", "Sc", "Sc", "Sc", "Sc", "Sc", "Sc", "Si", "Si", "Si", "Si", "Si", "Si", "Si", "Si", "Si", "Si", "Si", "Si", "Si", "Si", "Si", "Si", "Si", "Si", "Si", "Si", "Si", "Si", "Si", "Si", "Si", "Si", "Si", "Si", "Si", "Si", "Si", "Si", "Si", "Si", "Si", "Si", "Si", "Si", "Si", "Si", "Si", "Si", "Si", "Si", "Si", "Si", "Si", "Si", "Si", "Si", "Si", "Si", "Si", "Si", "Si", "Si", "Si", "Si", "Si", "Si", "Si", "Si", "Si", "Si", "Si", "Si", "Si", "Si", "Si", "Si", "Si", "Si", "Si", "Si", "Si", "Si", "Si", "Si", "Si", "Si", "Si", "Si", "Si", "Si", "Si", "Si", "Si", "Si", "Si", "Si", "Si", "Si", "Si", "Si", "Si", "Si", "Si", "Si", "Si", "Si", "Si", "Si", "Si", "Si", "Si", "Si", "Si", "Si", "Si", "Si", "Si", "Si", "Sc", "Sc", "Sc", "Sc", "Sc", "Sc", "Rh", "Rh", "Si", "Rh", "Rh", "Rh", "Rh", "Rh", "Rh", "Sc", "Rh", "Sc", "Rh", "Rh", "Sc", "Sc", "Sc", "Sc", "Sc", "Sc", "Sc", "Sc", "Sc", "Sc", "Rh", "Rh", "Rh", "Rh", "Rh", "Rh", "Sc", "Sc", "Sc", "Sc", "Sc", "Sc", "Rh", "Rh", "Rh", "Rh", "Rh", "Rh"], "cartesian_positions_angstrom": [[-11.986, 0.452, -15.954], [-11.97, -2.919, -15.91], [-2.999, 0.437, -15.908], [-5.276, 2.106, -15.912], [-3.023, 3.777, -15.901], [-9.737, 2.105, -15.925], [-7.495, 0.406, -15.885], [-0.764, 5.43, -15.922], [-7.514, 3.804, -15.847], [-5.255, -1.223, -15.87], [-9.756, -1.228, -15.857], [-0.714, 2.104, -15.824], [-7.504, 2.081, -13.841], [-12.042, 2.043, -13.863], [-3.004, 2.113, -13.816], [-12.08, -1.174, -13.744], [-3.048, 5.461, -13.796], [-7.488, -1.185, -13.671], [-5.209, 0.462, -13.556], [-5.28, 3.736, -13.536], [-9.766, 0.48, -13.58], [-0.871, 3.797, -13.534], [-0.764, 0.387, -13.538], [-9.788, 3.732, -13.499], [-11.624, 2.168, -11.544], [-7.714, 2.181, -11.516], [-3.776, 2.163, -11.524], [-2.143, 5.49, -11.507], [-13.375, -1.164, -11.418], [-6.012, -1.18, -11.431], [-9.592, -1.165, -11.344], [-4.017, -0.051, -10.642], [-0.095, 6.574, -10.647], [-1.902, 3.274, -10.612], [-11.504, -0.009, -10.577], [-9.661, 3.248, -10.593], [-5.783, 3.252, -10.613], [-7.771, 0.027, -10.508], [-0.052, 6.676, -8.272], [-3.912, 0.022, -8.267], [-1.918, 3.351, -8.247], [-11.546, 0.022, -8.23], [-9.649, 3.346, -8.238], [-5.766, 3.348, -8.251], [-7.719, 0.029, -8.177], [-1.968, 1.121, -7.478], [-11.578, -2.208, -7.475], [-3.849, 4.463, -7.47], [-13.47, 1.127, -7.46], [-7.705, 4.449, -7.468], [-5.794, 1.135, -7.441], [-9.639, 1.13, -7.438], [-7.693, 4.442, -5.104], [-3.846, 4.442, -5.104], [-5.77, 1.11, -5.104], [0.0, 4.442, -5.104], [-1.923, 1.11, -5.104], [-9.616, 1.11, -5.104], [-11.539, -2.221, -5.104], [-5.77, -1.11, -4.318], [-1.923, 5.552, -4.318], [-3.846, 2.221, -4.318], [-11.539, 2.221, -4.318], [0.0, 2.221, -4.318], [-7.693, 2.221, -4.318], [-9.616, -1.11, -4.318], [-5.77, -1.11, -1.963], [-1.923, 5.552, -1.963], [-3.846, 2.221, -1.963], [-11.539, 2.221, -1.963], [0.0, 2.221, -1.963], [-7.693, 2.221, -1.963], [-9.616, -1.11, -1.963], [-3.846, 0.0, -1.178], [0.0, 6.662, -1.178], [-1.923, 3.331, -1.178], [-9.616, 3.331, -1.178], [-11.539, 0.0, -1.178], [-5.77, 3.331, -1.178], [-7.693, 0.0, -1.178], [-3.846, 0.0, 1.178], [0.0, 6.662, 1.178], [-1.923, 3.331, 1.178], [-9.616, 3.331, 1.178], [-11.539, 0.0, 1.178], [-5.77, 3.331, 1.178], [-7.693, 0.0, 1.178], [-1.923, 1.11, 1.963], [-11.539, -2.221, 1.963], [0.0, 4.442, 1.963], [-7.693, 4.442, 1.963], [-9.616, 1.11, 1.963], [-3.846, 4.442, 1.963], [-5.77, 1.11, 1.963], [-1.923, 1.11, 4.318], [-11.539, -2.221, 4.318], [0.0, 4.442, 4.318], [-7.693, 4.442, 4.318], [-9.616, 1.11, 4.318], [-3.846, 4.442, 4.318], [-5.77, 1.11, 4.318], [0.0, 2.221, 5.104], [-9.616, -1.11, 5.104], [-11.539, 2.221, 5.104], [-5.77, -1.11, 5.104], [-7.693, 2.221, 5.104], [-1.923, 5.552, 5.104], [-3.846, 2.221, 5.104], [-5.803, -1.131, 7.437], [-1.956, 5.527, 7.439], [-3.87, 2.212, 7.467], [-7.742, 2.207, 7.473], [-9.63, -1.131, 7.461], [-13.474, -1.132, 7.469], [-11.594, 2.206, 7.474], [-3.883, -0.03, 8.174], [-5.814, 3.315, 8.239], [-1.931, 3.313, 8.247], [-7.708, -0.021, 8.233], [-11.541, -0.023, 8.246], [-9.68, 3.311, 8.27], [-0.073, 6.639, 8.259], [-3.934, -0.031, 10.502], [-5.836, 3.414, 10.593], [-1.954, 3.408, 10.605], [-7.667, 0.014, 10.582], [-11.539, 0.053, 10.612], [-9.733, 3.417, 10.645], [-0.188, 0.042, 10.63], [-5.745, 1.166, 11.35], [-2.175, 1.176, 11.417], [-9.545, 1.161, 11.422], [-11.784, -2.164, 11.5], [-13.415, 1.166, 11.522], [-3.885, 4.477, 11.509], [-7.807, 4.497, 11.545], [-5.996, 2.931, 13.507], [-10.43, 2.945, 13.532], [-10.564, -0.471, 13.532], [-5.971, -0.489, 13.575], [-1.492, 2.923, 13.524], [-1.433, 6.194, 13.557], [-3.703, 1.181, 13.662], [-12.73, -2.137, 13.787], [-8.307, 1.15, 13.746], [-12.684, 1.222, 13.812], [-8.258, 4.63, 13.857], [-3.719, 4.571, 13.836], [-10.4, 1.22, 15.819], [-5.98, 1.22, 15.845], [-1.478, 1.214, 15.863], [-3.73, 2.849, 15.847], [-10.441, -2.106, 15.916], [-3.718, -0.416, 15.885], [-5.952, 4.553, 15.921], [-1.495, 4.547, 15.91], [-12.71, -0.455, 15.892], [-12.68, 2.89, 15.902], [-8.189, 2.915, 15.901], [-8.206, -0.461, 15.957], [-5.955, -0.453, 18.152], [-10.456, -0.451, 18.134], [-1.488, 2.884, 18.119], [-5.953, 2.882, 18.14], [-10.438, 2.888, 18.129], [-1.479, 6.208, 18.126], [-3.718, 4.545, 18.163], [-8.195, 4.545, 18.192], [-12.7, -2.114, 18.147], [-3.723, 1.217, 18.152], [-8.201, 1.222, 18.163], [-12.68, 1.215, 18.145], [-8.226, -0.451, 20.416], [-12.686, -0.456, 20.391], [-3.714, 2.882, 20.403], [-8.213, 2.881, 20.41], [-12.68, 2.883, 20.386], [-3.724, -0.456, 20.399], [-5.953, 4.545, 20.392], [-10.458, -2.115, 20.371], [-1.476, 1.217, 20.344], [-5.971, 1.214, 20.378], [-10.449, 1.213, 20.379], [-1.462, 4.539, 20.365]]}}, {"contact_face": "(100)", "contact_strains_percent": [4.9, 3.8], "area_angstrom2": 89.7, "formula": "Rh40Sc35Si99", "electron_barrier_eV": 0.38, "hole_barrier_eV": 0.74, "interface_energy_J_per_m2": 0.14, "rough_electron_barriers_at_the_semiconductors_upper_and_lower_faces_from_the_field_in_its_middle_eV": [0.54, 0.22], "k_mesh": [4, 2, 1], "largest_force_eV_per_angstrom": 0.104, "relaxation_settled": true, "thickest_mixed_layer_angstrom": 0.6, "contact_atoms": 75, "contact_atoms_over_3.6_angstrom_from_the_semiconductors": 42, "structure_from_the_learned_potential": {"lattice_angstrom": [[0.0, 6.662, 0.0], [-13.463, -3.331, 0.0], [-0.98, -0.351, 36.108]], "species": ["Rh", "Rh", "Rh", "Rh", "Rh", "Rh", "Rh", "Rh", "Sc", "Sc", "Sc", "Sc", "Sc", "Sc", "Sc", "Sc", "Rh", "Rh", "Rh", "Rh", "Rh", "Rh", "Rh", "Rh", "Si", "Si", "Si", "Si", "Si", "Si", "Si", "Sc", "Sc", "Si", "Si", "Si", "Si", "Si", "Si", "Si", "Si", "Si", "Si", "Si", "Si", "Si", "Si", "Si", "Si", "Si", "Si", "Si", "Si", "Si", "Si", "Si", "Si", "Si", "Si", "Si", "Si", "Si", "Si", "Si", "Si", "Si", "Si", "Si", "Si", "Si", "Si", "Si", "Si", "Si", "Si", "Si", "Si", "Si", "Si", "Si", "Si", "Si", "Si", "Si", "Si", "Si", "Si", "Si", "Si", "Si", "Si", "Si", "Si", "Si", "Si", "Si", "Si", "Si", "Si", "Si", "Si", "Si", "Si", "Si", "Si", "Si", "Si", "Si", "Si", "Si", "Si", "Si", "Si", "Si", "Si", "Si", "Si", "Sc", "Si", "Si", "Si", "Si", "Si", "Si", "Si", "Si", "Rh", "Rh", "Rh", "Rh", "Rh", "Rh", "Rh", "Rh", "Sc", "Sc", "Sc", "Sc", "Sc", "Sc", "Sc", "Sc", "Rh", "Rh", "Rh", "Rh", "Rh", "Rh", "Rh", "Rh", "Sc", "Sc", "Sc", "Sc", "Sc", "Sc", "Sc", "Sc", "Rh", "Rh", "Rh", "Rh", "Rh", "Rh", "Rh", "Rh", "Sc", "Sc", "Sc", "Sc", "Sc", "Sc", "Sc", "Sc"], "cartesian_positions_angstrom": [[-0.692, 5.273, -15.066], [-10.844, -1.389, -15.068], [-0.689, 1.94, -15.054], [-10.848, 1.939, -15.056], [-4.113, 5.307, -14.84], [-7.431, -1.356, -14.846], [-7.43, 1.973, -14.825], [-4.111, 1.972, -14.821], [-2.282, 3.615, -13.533], [-9.253, 3.612, -13.522], [-12.441, 0.262, -13.572], [-12.559, -3.069, -13.565], [-9.183, 0.268, -13.409], [-2.36, 0.265, -13.38], [-5.767, 3.723, -13.163], [-5.772, 0.346, -13.136], [-3.45, 5.214, -11.778], [-8.091, -1.428, -11.786], [-11.013, 2.071, -11.806], [-0.52, 2.07, -11.806], [-3.652, 2.115, -11.718], [-7.882, 2.092, -11.718], [-11.087, -1.619, -11.774], [-0.446, 5.044, -11.769], [-5.768, 2.477, -10.659], [-12.296, 0.211, -10.748], [-12.692, -3.121, -10.743], [-2.072, 3.584, -10.656], [-9.454, 3.586, -10.661], [-4.562, 0.189, -10.502], [-6.95, 0.169, -10.493], [-9.611, 0.429, -10.228], [-1.912, 0.44, -10.217], [-5.765, 3.286, -8.373], [-11.649, 0.029, -8.318], [-13.339, -3.302, -8.314], [-9.591, 3.385, -8.296], [-1.934, 3.385, -8.293], [-3.906, -0.011, -8.195], [-7.62, -0.012, -8.192], [-3.879, 4.406, -7.477], [-7.65, 4.407, -7.474], [-9.639, 1.146, -7.492], [-1.89, 1.146, -7.488], [-0.026, 4.498, -7.454], [-11.5, -2.164, -7.456], [-5.763, 1.168, -7.389], [-7.693, 4.442, -5.104], [-3.846, 4.442, -5.104], [-5.77, 1.11, -5.104], [0.0, 4.442, -5.104], [-1.923, 1.11, -5.104], [-9.616, 1.11, -5.104], [-11.539, -2.221, -5.104], [-5.77, -1.11, -4.318], [-1.923, 5.552, -4.318], [-3.846, 2.221, -4.318], [-11.539, 2.221, -4.318], [0.0, 2.221, -4.318], [-7.693, 2.221, -4.318], [-9.616, -1.11, -4.318], [-5.77, -1.11, -1.963], [-1.923, 5.552, -1.963], [-3.846, 2.221, -1.963], [-11.539, 2.221, -1.963], [0.0, 2.221, -1.963], [-7.693, 2.221, -1.963], [-9.616, -1.11, -1.963], [-3.846, 0.0, -1.178], [0.0, 6.662, -1.178], [-1.923, 3.331, -1.178], [-9.616, 3.331, -1.178], [-11.539, 0.0, -1.178], [-5.77, 3.331, -1.178], [-7.693, 0.0, -1.178], [-3.846, 0.0, 1.178], [0.0, 6.662, 1.178], [-1.923, 3.331, 1.178], [-9.616, 3.331, 1.178], [-11.539, 0.0, 1.178], [-5.77, 3.331, 1.178], [-7.693, 0.0, 1.178], [-1.923, 1.11, 1.963], [-11.539, -2.221, 1.963], [0.0, 4.442, 1.963], [-7.693, 4.442, 1.963], [-9.616, 1.11, 1.963], [-3.846, 4.442, 1.963], [-5.77, 1.11, 1.963], [-1.923, 1.11, 4.318], [-11.539, -2.221, 4.318], [0.0, 4.442, 4.318], [-7.693, 4.442, 4.318], [-9.616, 1.11, 4.318], [-3.846, 4.442, 4.318], [-5.77, 1.11, 4.318], [0.0, 2.221, 5.104], [-9.616, -1.11, 5.104], [-11.539, 2.221, 5.104], [-5.77, -1.11, 5.104], [-7.693, 2.221, 5.104], [-1.923, 5.552, 5.104], [-3.846, 2.221, 5.104], [-5.781, -1.123, 7.447], [-7.756, 2.144, 7.456], [-13.439, -1.2, 7.429], [-1.906, 5.581, 7.453], [-3.908, 2.196, 7.477], [-11.559, 2.222, 7.466], [-9.584, -1.132, 7.503], [-1.877, 3.327, 8.123], [-11.547, -0.02, 8.186], [-5.929, 3.337, 8.259], [-3.852, -0.037, 8.25], [-9.64, 3.302, 8.27], [-7.642, -0.034, 8.364], [-13.463, 3.27, 8.42], [-3.93, 3.18, 10.175], [-1.282, 3.265, 10.422], [-11.726, -0.061, 10.516], [-3.734, -0.079, 10.611], [-9.77, 3.269, 10.634], [-6.581, 3.28, 10.69], [-7.044, -0.059, 10.71], [-13.456, -2.136, 10.718], [-13.455, 1.965, 10.733], [-5.294, 1.425, 11.728], [-5.282, 5.098, 11.741], [-2.164, 1.405, 11.684], [-2.168, 5.104, 11.703], [-8.179, -1.908, 11.769], [-8.183, 1.785, 11.777], [-11.372, -1.981, 11.752], [-11.361, 1.846, 11.771], [-13.433, -0.074, 13.078], [-10.083, -0.064, 13.127], [-13.483, 3.258, 13.225], [-3.381, 3.271, 13.294], [-6.696, 3.267, 13.497], [-6.805, -0.066, 13.512], [-3.512, -0.065, 13.489], [-9.935, 3.271, 13.519], [-1.696, 1.617, 14.795], [-11.776, 1.576, 14.807], [-1.695, 4.906, 14.801], [-11.778, -1.713, 14.801], [-5.094, 4.925, 15.013], [-5.095, 1.604, 15.011], [-8.401, 1.58, 15.012], [-8.401, -1.709, 15.01], [-3.356, 3.265, 16.429], [-6.745, 3.27, 16.604], [-10.124, 3.265, 16.516], [-13.465, 3.262, 16.335], [-3.365, -0.066, 16.524], [-6.748, -0.061, 16.614], [-10.132, -0.065, 16.405], [-13.468, -0.069, 16.288], [-1.701, 1.596, 17.958], [-5.064, 1.603, 18.109], [-8.429, 1.605, 18.108], [-11.79, 1.596, 17.961], [-1.7, 4.926, 17.956], [-5.062, 4.936, 18.106], [-8.431, -1.727, 18.103], [-11.791, -1.735, 17.956], [-3.396, 3.268, 19.535], [-6.743, 3.28, 19.751], [-10.085, 3.267, 19.57], [-13.477, 3.259, 19.454], [-3.409, -0.06, 19.624], [-6.746, -0.051, 19.763], [-10.085, -0.062, 19.574], [-13.472, -0.073, 19.438]]}, "structure_relaxed_in_r2scan": {"lattice_angstrom": [[0.0, 6.662, 0.0], [-13.463, -3.331, 0.0], [-0.964, -0.35, 36.139]], "species": ["Rh", "Rh", "Rh", "Rh", "Rh", "Rh", "Rh", "Rh", "Sc", "Sc", "Sc", "Sc", "Sc", "Sc", "Sc", "Sc", "Rh", "Rh", "Rh", "Rh", "Rh", "Rh", "Rh", "Rh", "Si", "Si", "Si", "Si", "Si", "Si", "Si", "Sc", "Sc", "Si", "Si", "Si", "Si", "Si", "Si", "Si", "Si", "Si", "Si", "Si", "Si", "Si", "Si", "Si", "Si", "Si", "Si", "Si", "Si", "Si", "Si", "Si", "Si", "Si", "Si", "Si", "Si", "Si", "Si", "Si", "Si", "Si", "Si", "Si", "Si", "Si", "Si", "Si", "Si", "Si", "Si", "Si", "Si", "Si", "Si", "Si", "Si", "Si", "Si", "Si", "Si", "Si", "Si", "Si", "Si", "Si", "Si", "Si", "Si", "Si", "Si", "Si", "Si", "Si", "Si", "Si", "Si", "Si", "Si", "Si", "Si", "Si", "Si", "Si", "Si", "Si", "Si", "Si", "Si", "Si", "Si", "Si", "Si", "Sc", "Si", "Si", "Si", "Si", "Si", "Si", "Si", "Si", "Rh", "Rh", "Rh", "Rh", "Rh", "Rh", "Rh", "Rh", "Sc", "Sc", "Sc", "Sc", "Sc", "Sc", "Sc", "Sc", "Rh", "Rh", "Rh", "Rh", "Rh", "Rh", "Rh", "Rh", "Sc", "Sc", "Sc", "Sc", "Sc", "Sc", "Sc", "Sc", "Rh", "Rh", "Rh", "Rh", "Rh", "Rh", "Rh", "Rh", "Sc", "Sc", "Sc", "Sc", "Sc", "Sc", "Sc", "Sc"], "cartesian_positions_angstrom": [[-0.691, 5.263, -15.094], [-10.854, -1.399, -15.097], [-0.687, 1.945, -15.089], [-10.86, 1.946, -15.094], [-4.112, 5.304, -14.871], [-7.442, -1.361, -14.878], [-7.456, 1.963, -14.866], [-4.099, 1.963, -14.862], [-2.271, 3.6, -13.524], [-9.27, 3.597, -13.514], [-12.433, 0.244, -13.562], [-12.572, -3.088, -13.557], [-9.223, 0.267, -13.454], [-2.337, 0.265, -13.43], [-5.779, 3.718, -13.18], [-5.782, 0.334, -13.14], [-3.464, 5.246, -11.808], [-8.077, -1.381, -11.821], [-11.02, 2.068, -11.83], [-0.519, 2.068, -11.833], [-3.633, 2.046, -11.712], [-7.91, 2.014, -11.714], [-11.101, -1.654, -11.809], [-0.438, 5.011, -11.806], [-5.772, 2.475, -10.664], [-12.327, 0.185, -10.737], [-12.66, -3.147, -10.728], [-2.085, 3.599, -10.652], [-9.443, 3.603, -10.659], [-4.593, 0.149, -10.449], [-6.928, 0.134, -10.437], [-9.617, 0.418, -10.238], [-1.909, 0.427, -10.24], [-5.766, 3.299, -8.384], [-11.666, 0.043, -8.338], [-13.322, -3.288, -8.336], [-9.587, 3.4, -8.315], [-1.94, 3.399, -8.31], [-3.905, 0.012, -8.17], [-7.621, 0.011, -8.162], [-3.879, 4.413, -7.475], [-7.651, 4.412, -7.472], [-9.653, 1.16, -7.485], [-1.874, 1.158, -7.484], [-0.032, 4.508, -7.458], [-11.494, -2.154, -7.458], [-5.763, 1.187, -7.378], [-7.693, 4.442, -5.104], [-3.846, 4.442, -5.104], [-5.77, 1.11, -5.104], [0.0, 4.442, -5.104], [-1.923, 1.11, -5.104], [-9.616, 1.11, -5.104], [-11.539, -2.221, -5.104], [-5.77, -1.11, -4.318], [-1.923, 5.552, -4.318], [-3.846, 2.221, -4.318], [-11.539, 2.221, -4.318], [0.0, 2.221, -4.318], [-7.693, 2.221, -4.318], [-9.616, -1.11, -4.318], [-5.77, -1.11, -1.963], [-1.923, 5.552, -1.963], [-3.846, 2.221, -1.963], [-11.539, 2.221, -1.963], [0.0, 2.221, -1.963], [-7.693, 2.221, -1.963], [-9.616, -1.11, -1.963], [-3.846, 0.0, -1.178], [0.0, 6.662, -1.178], [-1.923, 3.331, -1.178], [-9.616, 3.331, -1.178], [-11.539, 0.0, -1.178], [-5.77, 3.331, -1.178], [-7.693, 0.0, -1.178], [-3.846, 0.0, 1.178], [0.0, 6.662, 1.178], [-1.923, 3.331, 1.178], [-9.616, 3.331, 1.178], [-11.539, 0.0, 1.178], [-5.77, 3.331, 1.178], [-7.693, 0.0, 1.178], [-1.923, 1.11, 1.963], [-11.539, -2.221, 1.963], [0.0, 4.442, 1.963], [-7.693, 4.442, 1.963], [-9.616, 1.11, 1.963], [-3.846, 4.442, 1.963], [-5.77, 1.11, 1.963], [-1.923, 1.11, 4.318], [-11.539, -2.221, 4.318], [0.0, 4.442, 4.318], [-7.693, 4.442, 4.318], [-9.616, 1.11, 4.318], [-3.846, 4.442, 4.318], [-5.77, 1.11, 4.318], [0.0, 2.221, 5.104], [-9.616, -1.11, 5.104], [-11.539, 2.221, 5.104], [-5.77, -1.11, 5.104], [-7.693, 2.221, 5.104], [-1.923, 5.552, 5.104], [-3.846, 2.221, 5.104], [-5.792, -1.123, 7.447], [-7.764, 2.148, 7.457], [-13.438, -1.191, 7.424], [-1.898, 5.584, 7.46], [-3.908, 2.192, 7.47], [-11.576, 2.222, 7.467], [-9.587, -1.132, 7.501], [-1.877, 3.32, 8.135], [-11.55, -0.022, 8.201], [-5.937, 3.33, 8.272], [-3.856, -0.047, 8.239], [-9.656, 3.296, 8.261], [-7.648, -0.033, 8.368], [-13.462, 3.289, 8.447], [-3.94, 3.164, 10.184], [-1.318, 3.271, 10.433], [-11.659, -0.063, 10.537], [-3.773, -0.089, 10.562], [-9.786, 3.256, 10.591], [-6.612, 3.284, 10.654], [-7.042, -0.06, 10.697], [-13.444, -2.143, 10.73], [-13.45, 1.983, 10.744], [-5.314, 1.403, 11.744], [-5.31, 5.126, 11.764], [-2.167, 1.372, 11.65], [-2.176, 5.143, 11.675], [-8.192, -1.935, 11.767], [-8.184, 1.82, 11.788], [-11.365, -2.005, 11.764], [-11.371, 1.87, 11.785], [-13.386, -0.076, 13.005], [-10.054, -0.064, 13.113], [-13.465, 3.257, 13.224], [-3.355, 3.266, 13.285], [-6.654, 3.272, 13.465], [-6.816, -0.066, 13.492], [-3.534, -0.064, 13.467], [-9.906, 3.271, 13.505], [-1.705, 1.61, 14.82], [-11.743, 1.595, 14.823], [-1.712, 4.915, 14.824], [-11.746, -1.724, 14.819], [-5.088, 4.927, 15.023], [-5.089, 1.607, 15.023], [-8.376, 1.582, 15.02], [-8.376, -1.71, 15.02], [-3.353, 3.263, 16.442], [-6.738, 3.266, 16.608], [-10.118, 3.264, 16.512], [-13.461, 3.264, 16.334], [-3.357, -0.067, 16.507], [-6.74, -0.064, 16.616], [-10.127, -0.066, 16.394], [-13.457, -0.067, 16.258], [-1.689, 1.602, 17.959], [-5.06, 1.602, 18.117], [-8.416, 1.604, 18.11], [-11.788, 1.598, 17.956], [-1.689, 4.924, 17.958], [-5.058, 4.935, 18.116], [-8.415, -1.728, 18.108], [-11.788, -1.735, 17.955], [-3.396, 3.268, 19.558], [-6.743, 3.273, 19.766], [-10.08, 3.267, 19.577], [-13.469, 3.261, 19.457], [-3.396, -0.061, 19.603], [-6.745, -0.05, 19.775], [-10.087, -0.063, 19.562], [-13.463, -0.071, 19.438]]}}], "notes_on_the_results": {"notes": ["at electron barriers under 0.11 eV the Fermi level is inside r²SCAN's own conduction band, whose electrons may hold the barrier up", "in 1 of its 4 cells the two crystals have mixed, so the interface isn't abrupt: the barrier there is that of the mixed layer found, and not of the contact's own crystal and face, and the interface energy includes the heat of that reaction, as far as this thin cell and short search let it go", "the search could add or remove atoms at the chemical potentials given, as if from a reservoir, and the interface energy includes what that gained; had the two crystals been their only source, with pure elements left over, the same cells would give 0.60 J/m², or less if those elements reacted in turn"]}, "run_times": ["structure search with the learned potential PET-MAD, 5 runs (97 to 184 atoms): 535 to 819 s each on 16 vCPUs (AMD EPYC, Intel Xeon).", "r²SCAN relaxation in our DFT code, 4 runs (97 to 184 atoms): 42 to 215 s each on 16 vCPUs (AMD EPYC, Intel Xeon).", "r²SCAN single point in our DFT code (137 atoms): 456 s on 16 vCPUs (AMD EPYC).", "r²SCAN single point in our DFT code, 3 runs (97 to 184 atoms): 78 to 218 s each on 16 vCPUs (AMD EPYC, Intel Xeon)."]}